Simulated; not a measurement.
{"material": "I4₁/amd YSi₂(103) on P4/mmm NbRu(110)", "family": "joints between two conductors", "design": {"substrate": "NbRu", "film": "YSi2", "fit": 1}, "method": "One abrupt interface between two stoichiometric slabs in vacuum, at 0 K, with the film strained to the substrate. Indices are on the axes of each space group's standard setting. Each crystal was relaxed beforehand in r²SCAN+rVV10 in VASP. The learned potential PET-MAD ranked its faces and endings, and with D3 chose the arrangement, and but for magnetic metals and some other magnets set the film's thinning and inner displacements and each slab's far face, which DFT holds as they are. r²SCAN+rVV10 in our DFT code (PAW, 480 eV, dipole correction) relaxed up to 6 Å on each side of the interface, and the same atoms of each slab alone, for up to three pairs of endings. The values are those of the pair with the highest work of separation less the cost of its two cuts, which is the potential's less what the bare slabs gain in DFT.", "check_against_measurements": {"summary": "The works were compared with published values for 30 pairs. The 6 pairs of solid elements, whose values rest on estimated surface energies, were 0.27 J/m² off (root mean square), but the 24 of a metal on a carbide, nitride or boride, mostly measured as liquid drops and then raised by 28% (the median by which the solid metals' calculated surface energies exceed their liquids' measured surface tensions), were 1.3 J/m² too high on average, and their differences hardly beat predicting none (1.15 against 1.26 J/m²). The work functions of 41 faces, nearly all of elements, were 0.31 eV off, and 0.11 eV too low on average. Works between other compounds, and the distance, are unchecked. About a fifth of the library was added after this comparison: most of its magnets, ordered alloys and semimetals, every crystal of over 24 atoms, and those with Pr, Nd or a noble gas.", "properties": {"work of separation": {"bar": "missed, with an error in a change of 1.18 J/m², against a bar of 0.45 and 1.44 for predicting no change", "least_change_taken_as_resolved": "1.45 J/m²"}, "contact potential": {"bar": "missed, with an error in a change of 0.41 eV, against a bar of 0.30 and 0.82 for predicting no change", "least_change_taken_as_resolved": "0.45 eV"}}}, "warnings": ["Nothing tests how far the two crystals would react in time, or whether this interface could be grown. Other faces, endings or oxygen contents can give very different values."], "caution": "Some of these results are doubtful; see the notes after them.", "substrate": {"formula": "NbRu", "space_group": "P4/mmm", "lattice_lengths_A": [3.039, 3.039, 3.399], "face": "(110)", "cells_in_the_ending": 1, "outer_planes_before_relaxing": "NbRu, NbRu at 2.1 Å", "on_the_relaxed_bare_face": "each element's outermost atom lies at a depth of 0.0 Å for Nb and 0.3 Å for Ru", "bare_work_function_eV": 4.54}, "film": {"formula": "YSi2", "space_group": "I4_1/amd", "lattice_lengths_A": [3.953, 3.953, 14.593], "face": "(103)", "cells_in_the_ending": 1, "outer_planes_before_relaxing": "Si, YSi at 0.8 Å, YSi at 1.6 Å, Si at 2.3 Å", "on_the_relaxed_bare_face": "each element's outermost atom lies at a depth of 0.0 Å for Si and 0.9 Å for Y", "note": "The lattice lengths are the unstrained crystal's, and the bare levels the strained film's.", "bare_work_function_eV": 4.36}, "fit": "2 cells of YSi₂(103) on 5 of NbRu(110), with [010] along [1-1-2], in 73.0 Å² and 108 atoms; the film is strained by +2.2% and −3.8% in the plane and +1.2% along its normal", "values": {"work_of_separation_J_per_m2": 3.51, "shortest_distance_across_A": 2.31, "contact_potential_eV": -0.18}, "standard_errors": {}, "definitions": {"work_of_separation_J_per_m2": "The energy to part the interface into two relaxed slabs, with the film still strained.", "shortest_distance_across_A": "The shortest distance between an atom of the substrate and one of the film.", "contact_potential_eV": "The film's work function less the substrate's, on the bare faces that join."}, "search": ["the learned potential PET-MAD, with D3's dispersion, relaxed 32 placings, and has a work of separation of 3.69 J/m² for this one", "NbRu ends, before relaxing and in one cell of its face, in NbRu, NbRu at 2.1 Å", "YSi₂ ends, before relaxing and in one cell of its face, in Si, YSi at 0.8 Å, YSi at 1.6 Å, Si at 2.3 Å"], "other_endings": [], "bonding": "shortest distance across 2.31 Å (Si–Ru, the film's atom first); contacts within 1.17 times their covalent radii and 0.7 Å of both atoms' shortest: Si–Ru 11.0 per nm² at 2.31–2.67 Å, Si–Nb 15.1 per nm² at 2.57–2.99 Å, Y–Ru 1.4 per nm² at 2.82 Å, Y–Nb 4.1 per nm² at 3.17–3.43 Å", "structure": {"cell_A": [[-6.797, 4.297, 0.0], [-3.399, -8.595, 0.0], [0.0, 0.0, 38.4]], "symbols": "Nb Ru Nb Ru Nb Ru Nb Ru Nb Ru Nb Ru Nb Ru Nb Ru Nb Ru Nb Ru Nb Ru Nb Ru Nb Ru Nb Ru Nb Ru Nb Ru Nb Ru Nb Ru Nb Ru Nb Ru Nb Ru Nb Ru Nb Ru Nb Ru Nb Ru Nb Ru Nb Ru Nb Ru Nb Ru Nb Ru Si Si Y Y Si Si Si Si Y Y Si Si Si Si Y Y Si Si Si Si Y Y Si Si Si Si Y Y Si Si Si Si Y Y Si Si Si Si Y Y Si Si Si Si Y Y Si Si", "substrate_atoms": 60, "positions_from_the_learned_potential_A": [[-6.88, -2.15, 7.26], [-5.0, -0.01, 7.44], [-6.78, -4.3, 9.42], [-5.13, -2.15, 9.48], [-6.81, -2.15, 11.63], [-5.09, -4.3, 11.64], [-6.82, -4.44, 13.75], [-5.36, -2.23, 13.77], [-6.85, -2.23, 15.99], [-5.39, -4.36, 16.0], [-6.9, -4.4, 18.34], [-5.31, -2.2, 18.05], [-6.88, 2.15, 7.26], [-8.4, -4.31, 7.44], [-6.78, -0.0, 9.42], [-5.13, 2.14, 9.48], [-6.81, 2.15, 11.63], [-5.09, -0.0, 11.64], [-6.83, -0.05, 13.73], [-5.2, 2.13, 13.75], [-6.68, 2.14, 15.91], [-5.28, -0.14, 15.86], [-6.76, 0.03, 18.32], [-5.03, 1.92, 17.86], [-3.49, -2.15, 7.26], [-1.6, -0.01, 7.44], [-3.38, -4.3, 9.42], [-1.73, -2.15, 9.48], [-3.41, -2.15, 11.63], [-8.48, -0.0, 11.64], [-3.4, -4.12, 13.93], [-1.48, -2.15, 13.79], [-3.41, -2.25, 15.88], [-8.27, -0.04, 16.02], [-3.29, -3.77, 18.43], [-1.35, -2.13, 17.88], [-3.49, 2.15, 7.26], [-5.0, -4.31, 7.44], [-3.38, -0.0, 9.42], [-5.13, -6.45, 9.48], [-3.41, 2.15, 11.63], [-1.69, -0.0, 11.64], [-3.38, -0.17, 13.83], [-4.86, -6.39, 13.82], [-3.4, 1.91, 15.76], [-1.36, 0.07, 15.92], [-3.33, -0.41, 17.84], [-5.5, -6.51, 17.96], [-3.49, -6.45, 7.26], [-8.4, -0.01, 7.44], [-10.17, -4.3, 9.42], [-8.52, -2.15, 9.48], [-3.41, -6.45, 11.63], [-8.48, -4.3, 11.64], [-10.15, -4.21, 13.81], [-8.54, -2.13, 13.83], [-3.44, -6.15, 16.28], [-8.48, -4.29, 16.01], [-10.07, -4.31, 18.28], [-8.32, -2.09, 18.22], [-9.5, -3.92, 31.14], [-1.58, -2.86, 30.61], [-6.7, -3.31, 30.29], [-5.41, 2.13, 29.67], [-7.16, -0.4, 29.75], [-9.33, -3.62, 28.88], [-8.08, -1.79, 28.1], [-6.9, 3.58, 27.32], [-1.8, -3.22, 27.36], [-7.38, -4.32, 26.54], [-5.67, 1.77, 26.59], [-7.91, -1.45, 25.83], [-6.66, 0.34, 25.06], [-8.88, -2.89, 24.31], [-7.22, 3.18, 24.34], [-5.97, -2.24, 23.45], [-7.66, -4.72, 23.58], [-6.62, 0.5, 22.72], [-5.32, 2.38, 22.18], [-8.09, -0.74, 20.52], [-9.14, -3.33, 21.37], [-1.16, -2.13, 20.68], [-6.44, -2.48, 20.19], [-5.12, 2.9, 19.94], [-6.1, -6.07, 31.14], [-4.97, -0.72, 30.61], [-3.3, -5.46, 30.29], [-2.01, -0.02, 29.67], [-3.76, -2.54, 29.75], [-5.93, -5.77, 28.88], [-4.68, -3.94, 28.1], [-3.5, 1.43, 27.32], [-5.2, -1.07, 27.36], [-3.99, -6.47, 26.54], [-2.28, -0.38, 26.59], [-4.51, -3.6, 25.83], [-3.26, -1.81, 25.06], [-5.49, -5.06, 24.32], [-3.81, 1.03, 24.36], [-2.59, -4.36, 23.47], [-4.26, -6.84, 23.55], [-3.19, -1.57, 22.73], [-1.97, 0.33, 22.12], [-4.08, -2.97, 20.97], [-5.78, -5.36, 21.29], [-4.64, -0.02, 20.68], [-3.64, -6.17, 19.34], [-1.84, 0.58, 19.82]], "relaxed_positions_A": [[-6.88, -2.15, 7.26], [-5.0, -0.01, 7.44], [-6.78, -4.3, 9.42], [-5.13, -2.15, 9.48], [-6.81, -2.15, 11.63], [-5.09, -4.3, 11.64], [-6.8, -4.46, 13.77], [-5.35, -2.23, 13.76], [-6.84, -2.24, 15.96], [-5.39, -4.37, 16.0], [-6.88, -4.38, 18.33], [-5.35, -2.15, 18.14], [-6.88, 2.15, 7.26], [-8.4, -4.31, 7.44], [-6.78, -0.0, 9.42], [-5.13, 2.14, 9.48], [-6.81, 2.15, 11.63], [-5.09, -0.0, 11.64], [-6.8, -0.03, 13.75], [-5.2, 2.13, 13.73], [-6.69, 2.15, 15.93], [-5.3, -0.14, 15.89], [-6.8, 0.01, 18.31], [-5.05, 1.89, 17.89], [-3.49, -2.15, 7.26], [-1.6, -0.01, 7.44], [-3.38, -4.3, 9.42], [-1.73, -2.15, 9.48], [-3.41, -2.15, 11.63], [-8.48, -0.0, 11.64], [-3.39, -4.12, 13.97], [-1.48, -2.16, 13.77], [-3.4, -2.25, 15.91], [-8.28, -0.04, 15.97], [-3.37, -3.95, 18.17], [-1.33, -2.16, 17.9], [-3.49, 2.15, 7.26], [-5.0, -4.31, 7.44], [-3.38, -0.0, 9.42], [-5.13, -6.45, 9.48], [-3.41, 2.15, 11.63], [-1.69, -0.0, 11.64], [-3.36, -0.16, 13.84], [-4.84, -6.4, 13.82], [-3.41, 1.84, 15.77], [-1.37, 0.05, 15.92], [-3.32, -0.44, 17.86], [-5.48, -6.47, 18.01], [-3.49, -6.45, 7.26], [-8.4, -0.01, 7.44], [-10.17, -4.3, 9.42], [-8.52, -2.15, 9.48], [-3.41, -6.45, 11.63], [-8.48, -4.3, 11.64], [-10.14, -4.22, 13.82], [-8.5, -2.15, 13.8], [-3.43, -6.2, 16.22], [-8.46, -4.32, 15.99], [-10.04, -4.32, 18.25], [-8.31, -2.12, 18.17], [-9.44, -3.85, 31.18], [-1.52, -2.8, 30.65], [-6.64, -3.24, 30.33], [-5.35, 2.2, 29.71], [-7.1, -0.33, 29.79], [-9.27, -3.55, 28.92], [-8.02, -1.72, 28.14], [-6.84, 3.64, 27.37], [-1.74, -3.15, 27.4], [-7.32, -4.25, 26.58], [-5.61, 1.84, 26.63], [-7.85, -1.39, 25.87], [-6.6, 0.41, 25.11], [-8.89, -2.85, 24.34], [-7.18, 3.23, 24.4], [-5.97, -2.19, 23.55], [-7.65, -4.68, 23.62], [-6.6, 0.54, 22.76], [-5.3, 2.42, 22.2], [-8.55, -0.65, 20.38], [-9.17, -3.34, 21.43], [-1.17, -2.13, 20.71], [-6.62, -2.28, 20.22], [-5.11, 2.93, 19.95], [-6.04, -6.0, 31.18], [-4.91, -0.65, 30.65], [-3.24, -5.39, 30.33], [-1.95, 0.05, 29.71], [-3.7, -2.48, 29.79], [-5.87, -5.7, 28.92], [-4.62, -3.87, 28.14], [-3.44, 1.49, 27.37], [-5.14, -1.0, 27.4], [-3.93, -6.4, 26.58], [-2.22, -0.31, 26.63], [-4.45, -3.54, 25.87], [-3.2, -1.74, 25.11], [-5.45, -4.99, 24.32], [-3.75, 1.06, 24.39], [-2.54, -4.31, 23.6], [-4.26, -6.81, 23.55], [-3.27, -1.7, 22.64], [-1.98, 0.28, 22.16], [-4.22, -2.87, 20.44], [-5.8, -5.36, 21.34], [-4.61, 0.03, 20.72], [-3.6, -6.22, 19.36], [-1.83, 0.57, 19.84]], "largest_force_eV_per_A": 0.048}, "notes_on_the_results": {"warnings": ["The joined cell has rearranged, moving an atom of Si in YSi₂ by 1.9 Å, and another search could end elsewhere."]}, "run_times": ["structure search with the learned potential PET-MAD and D3 (108 atoms): 175 s on 16 vCPUs (AMD EPYC).", "r²SCAN+rVV10 relaxation of a slab in our DFT code, 3 runs (48 to 108 atoms): 42 to 255 s each on 16 vCPUs (AMD EPYC, Intel Xeon).", "r²SCAN+rVV10 single point of a slab in our DFT code, 3 runs (48 to 108 atoms): 54 to 159 s each on 16 vCPUs (AMD EPYC, Intel Xeon)."]}